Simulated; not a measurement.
{"formula": "Rb3Pd2Br7", "space_group": "I4/mmm", "property": "magnetic ground state among collinear orders", "method": {"name": "r²SCAN+rVV10", "program": "dft", "known_error": "On insulators without a U in our tests, it told rightly whether a magnet has a net moment or is an antiferromagnet in 124 of 135, missed measured ordered moments by 0.4 μB on average, and gave an order to 9 of 22 that really have none. Its competing phases and elements may have used any of our builds. Put on one zero, their energies agreed within 0.13 meV per atom in nine of ten, but about one magnetic run in fifty ended in another state."}, "notes": ["The moments are spins alone, and a site's is that within a sphere whose radius is about 0.4 of its atom's shortest bond.", "A label such as Br2 counts that element's sites, in the structure's order.", "Without a U, the gap in r²SCAN+rVV10 of a compound with moments on an open d shell can be several times too narrow."], "caution": "Some of these results are doubtful; see the notes after them.", "structure": {"cell": {"a": 5.208, "c": 26.955}, "sites": [["Rb", "2a", 0, 0, 0], ["Rb", "4e", 0, 0, 0.1804], ["Pd", "4e", 0, 0, 0.4035], ["Br", "2b", 0, 0, 0.5], ["Br", "4e", 0, 0, 0.3063], ["Br", "8g", 0, 0.5, 0.0941]], "relaxed_in": "r²SCAN+rVV10", "starting_structure": "a calculated one from the Alexandria database"}, "values": {"magnetic_order": "antiferromagnetic", "kind_of_order_is_decided_in_this_method": true, "net_moment_μB_per_formula_unit": 0.0, "site_moments_μB": {"Pd": [0.59, -0.59], "Br2": [0.06, -0.06]}, "list_of_orders": [{"order": "the ground state's order (spins opposed in all of the Pd–Pd pairs at 5.18 Å)", "energy_meV_per_magnetic_atom": -22}, {"order": "no moments", "energy_meV_per_magnetic_atom": 0}]}, "ground_state": {"method": "r²SCAN+rVV10", "program": "dft", "energy_above_hull_meV_per_atom": 0}, "notes_on_the_results": {"notes": ["By their coarse meshes of k-points, the list's energies can be several meV off.", "Spins are opposed in all of the Pd–Pd pairs at 5.21 Å and in none at 7.36 Å. The pairs that Br bridges at over 140° are Pd–Br–Pd at 5.21 Å (177 to 180°), all opposed.", "This is the lowest state found from 11 collinear starts. The list's distances and energies, per Pd, are from rougher runs with fewer k-points, on the structure relaxed from parallel spins. With the two compared states relaxed and with the full k-points, this state lies 28 meV per Pd below the state without moments. In the list, the state at 0 is a metal."]}}